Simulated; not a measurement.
{"property": "migration barrier of a dopant or an impurity", "host": "Cu", "host_structure": "fcc", "guest": "Cr", "defect": "Cr on a site of Cu, paired with a vacancy of Cu", "definition": "The highest point of the lowest path that was found on which the guest can travel without end in at least one direction, counted from the defect's lowest form (a form is a relaxed local minimum). As for diffusion in equilibrium, the path needn't pass through that form, though a guest that starts there has to get out of it first. Only paths on which the vacancy stays within 3.6 Å of the guest's site count, so the path has any way that the vacancy needs round the guest as well as their exchange. It leaves out the energy to form the vacancy.", "method": "Plane-wave PAW DFT in our DFT code, on the host's r²SCAN lattice, with the supercell fixed and all atoms free. Forms were relaxed from many starts and joined by climbing-image elastic bands, in r²SCAN at 420 eV, in 108 sites with 2×2×2 k-points. In all it took 8 relaxations and 8 bands in r²SCAN. r²SCAN's barrier is from single points on the deciding structures, at 520 eV with 4×4×4 k-points. The moments were free, from one start in which none was reversed. There is no zero-point, thermal, spin–orbit or added dispersion term.", "known_errors": "r²SCAN missed 10 measured activation energies of solutes in Cu and Al by 0.23 eV on average (at worst 0.56 too low). No other host was checked. The search can miss a lower form or path. A second one, with other random starts and twice the effort, moved 3 of 97 barriers by over 0.1 eV. VASP, on the same structures, came within 0.02 eV of 18 r²SCAN barriers of closed-shell defects in hosts with a gap, on average, and 0.11 at worst.", "migration_barrier_eV": {"r2SCAN": 0.74}, "r2SCAN_barrier_is_for_travel": "in all three dimensions", "highest_hop_in_which_the_guest_moves": {"top_over_the_lowest_form_eV": {"r2SCAN": 0.63}, "top_over_its_own_lower_end_in_r2SCAN_as_relaxed_eV": 0.62}, "diffusion_by_thermal_vacancies": {"about": "The activation energy is the formation energy, less the binding (positive if they attract), plus the migration barrier, all in r²SCAN.", "r2SCAN_vacancy_formation_eV": 1.18, "r2SCAN_binding_of_the_lowest_pair_eV": 0.03, "r2SCAN_activation_energy_eV": 1.88}, "directions": {"about": "These are r²SCAN's as relaxed, and those by extent count from form A. Directions and planes are in the conventional cell, and stand for their equivalents, which together may span more dimensions than one path does. All but the lowest had a lighter search, and so are upper bounds.", "r2SCAN_barriers_by_extent_of_travel_eV": {"in all three dimensions": 0.77}}, "path": {"about": "Structures and energies here are r²SCAN's as relaxed, before the final single points, and energies count from form A. A letter stands for all of a form's copies by symmetry, and a hop may be taken either way. Up to five of the lowest forms are listed, with those on the path. Other atoms than those named may lie well off their sites.", "forms": {"A": {"r2SCAN_energy_eV": 0.0, "is": "Cr on a site of Cu, with a site of Cu empty 2.5 Å from its own. Nearest to the guest are 11 Cu at 2.53 to 2.65 Å."}, "B": {"r2SCAN_energy_eV": 0.03, "is": "Cr on a site of Cu, with a site of Cu empty 3.6 Å from its own. Nearest to the guest are 12 Cu at 2.56 Å."}}, "hops": [{"hop": 1, "between": ["A", "B"], "largest_moves": "Cu by 2.5 Å", "r2SCAN_energies_along_it_eV": [0.0, 0.17, 0.6, 0.77, 0.61, 0.21, 0.03], "is_the_highest": true}, {"hop": 2, "between": ["A", "A"], "largest_moves": "Cr by 2.3 Å", "r2SCAN_energies_along_it_eV": [0.0, 0.13, 0.43, 0.62, 0.45, 0.13, 0.0]}], "a_sequence_of_hops_that_repeats": [1, 1, 2], "at_the_highest_saddle": "Nearest to the guest are 12 Cu at 2.52 to 2.71 Å."}, "r2SCAN_as_relaxed_by_sites_in_the_supercell_eV": {"108": 0.77}, "structures": {"about": "The cells are the host's r²SCAN ones. The atoms are those within 4.5 Å of the guest, in Å from it, as r²SCAN relaxed them. The saddle needn't lie beside the lowest form.", "space_group": "Fm-3m (225)", "conventional_cell_ang": [[3.577, 0.0, 0.0], [0.0, 3.577, 0.0], [0.0, 0.0, 3.577]], "supercell_ang": [[0.0, 0.0, 10.73], [10.73, 0.0, 0.0], [0.0, 10.73, 0.0]], "lowest_form": ["Cr 0.00 0.00 0.00", "Cu -0.09 1.73 -1.84", "Cu -0.09 1.73 1.85", "Cu 1.73 -0.09 1.85", "Cu 1.73 -0.09 -1.84", "Cu -1.89 1.72 0.00", "Cu 1.72 -1.89 0.00", "Cu -1.89 -0.08 -1.80", "Cu -1.89 -0.08 1.80", "Cu -0.08 -1.89 -1.80", "Cu -0.08 -1.89 1.80", "Cu -1.87 -1.87 0.00", "Cu -0.06 3.44 0.00", "Cu 3.44 -0.07 0.00", "Cu -0.09 -0.09 -3.58", "Cu -0.09 -0.09 3.58", "Cu -3.66 -0.09 0.00", "Cu -0.08 -3.66 0.00", "Cu 3.47 1.70 -1.78", "Cu 1.70 3.46 -1.78", "Cu 1.70 3.46 1.78", "Cu 3.47 1.69 1.78", "Cu 1.71 1.70 -3.59", "Cu 1.70 1.70 3.59", "Cu -1.88 3.49 -1.79", "Cu -1.88 3.49 1.79", "Cu 3.49 -1.88 -1.79", "Cu 3.49 -1.88 1.79", "Cu -1.90 1.70 -3.59", "Cu -1.90 1.70 3.59", "Cu 1.70 -1.90 -3.59", "Cu 1.70 -1.90 3.59", "Cu -3.67 1.70 -1.79", "Cu -3.67 1.70 1.79", "Cu 1.70 -3.68 -1.79", "Cu 1.70 -3.68 1.79", "Cu -1.88 -1.88 -3.57", "Cu -1.88 -1.88 3.58", "Cu -3.67 -1.88 -1.78", "Cu -3.67 -1.88 1.78", "Cu -1.88 -3.67 -1.78", "Cu -1.88 -3.67 1.78"], "highest_saddle": ["Cr 0.00 0.00 0.00", "Cu 1.77 -1.79 0.00", "Cu -0.09 1.73 1.85", "Cu -0.09 1.73 -1.85", "Cu -1.90 1.72 0.00", "Cu 1.69 -0.11 -1.96", "Cu 1.69 -0.11 1.96", "Cu -0.09 -1.88 -1.81", "Cu -0.09 -1.88 1.81", "Cu -1.90 -0.07 1.80", "Cu -1.90 -0.07 -1.80", "Cu -1.89 -1.86 0.00", "Cu 2.57 0.86 0.00", "Cu -0.06 3.44 0.00", "Cu -0.13 -0.09 3.61", "Cu -0.13 -0.09 -3.61", "Cu -0.08 -3.64 0.00", "Cu -3.69 -0.07 0.00", "Cu 1.70 3.45 1.78", "Cu 1.70 3.45 -1.79", "Cu 3.48 -1.85 1.79", "Cu 3.48 -1.85 -1.79", "Cu -1.89 3.49 1.78", "Cu -1.89 3.49 -1.78", "Cu 1.68 1.72 3.63", "Cu 1.68 1.72 -3.63", "Cu 3.51 1.74 -1.94", "Cu 3.52 1.74 1.95", "Cu 1.70 -3.65 -1.77", "Cu 1.70 -3.65 1.77", "Cu -1.91 1.71 3.58", "Cu -1.91 1.71 -3.58", "Cu 1.69 -1.91 -3.62", "Cu 1.69 -1.91 3.62", "Cu -3.70 1.70 1.78", "Cu -3.70 1.70 -1.78", "Cu -1.90 -1.88 3.57", "Cu -1.90 -1.88 -3.57", "Cu -1.89 -3.66 1.77", "Cu -1.89 -3.66 -1.77", "Cu -3.69 -1.86 1.77", "Cu -3.69 -1.86 -1.77"]}, "warnings_in_any_run_including_those_set_aside": {"cutoff_below_recommended": "The cutoff of 420 eV is below the recommended 500 eV."}, "run_times": ["a stretch of the search, which is many r²SCAN relaxations and elastic bands, in our DFT code (107 atoms): 6,696 s on 32 vCPUs (AMD EPYC).", "r²SCAN single point, at the higher cutoff and on the finer mesh, in our DFT code, 4 runs (107 atoms): 537 to 847 s each on 16 vCPUs (AMD EPYC).", "r²SCAN single point, at the higher cutoff and on the finer mesh, in our DFT code, 4 runs (107 atoms): 362 to 461 s each on 32 vCPUs (AMD EPYC).", "r²SCAN relaxation and single point of a cell without the pair, in our DFT code, 3 runs (107 to 108 atoms): 389 to 855 s each on 16 vCPUs (AMD EPYC).", "r²SCAN relaxation and single point of a cell without the pair, in our DFT code (108 atoms): 598 s on 32 vCPUs (AMD EPYC)."]}